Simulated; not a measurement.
{"formula": "Sc2TeSe", "space_group": "R3m", "property": "surface energy and work function", "of": {"face": "(0 1 -1 5)", "terminations": ["Sc, with ScSe at 0.14 Å beneath it as cut", "Te, with ScSe at 0.36 Å beneath it as cut"]}, "method": {"name": "r²SCAN on a slab", "program": "dft", "known_error": "In our r²SCAN tests, work functions were 0.2 eV too low on average and up to 0.7 (37 faces of 16 crystals), and five elements' mean surface energies within 21% of measurement; compounds' are untested."}, "notes": ["The surface stress is rough: in our test on one face of a metal, it went from 0.8 to 1.9 N/m with the mesh and the thickness.", "The cut breaks 8.6 Sc–Te (2.95 to 2.99 Å) and 5.8 Sc–Se (2.68 to 2.74 Å) bonds per nm², for the two new faces together.", "The slab's two sides differ, so its energy and stress are their means, and any pair of numbers is in the order of the terminations.", "The slab is bare and stoichiometric. A learned potential (PET-OMat) chose its cut and starting positions, from which r²SCAN relaxed it, with its middle held. A reconstruction may have been missed, and no other thickness was tried.", "The values leave out spin–orbit coupling."], "caution": "The crystal's structure or ground state is in some doubt; see the notes after the results.", "structure": {"cell": {"a": 3.899, "c": 20.664}, "sites": [["Sc", "3a", 0, 0, 0], ["Sc", "3a", 0, 0, 0.1879], ["Te", "3a", 0, 0, 0.4258], ["Se", "3a", 0, 0, 0.5966]], "relaxed_in": "r²SCAN", "starting_structure": "a calculated one from the Alexandria database", "slab": {"atoms": 24, "thickness_A": 15.7, "surface_cell": {"a": 3.9, "b": 9.11, "gamma": 77.6}}}, "values": {"mean_surface_energy_J_per_m2": 0.61, "work_function_eV": [2.89, 3.43], "mean_tensile_surface_stress_averaged_over_directions_N_per_m": 1.7, "outer_atoms_move_out_from_slab_middle_A": [{"Sc": -0.24}, {"Te": 0.1}]}, "ground_state": {"method": "r²SCAN", "program": "dft", "energy_above_hull_meV_per_atom": 43, "magnetic_order": "none"}, "notes_on_the_results": {"notes": ["The remaining notes are on the crystal's structure and ground state.", "The crystal lies 43 meV per atom above another structure of this formula, one built by analogy with a form of Sc₂CTe, in space group P6_3/mmc.", "The ground state's bands, in r²SCAN, touch or overlap only slightly, and that functional can close a real gap."]}, "run_times": {"this_property": ["The learned potential PET-OMat, first guess at the structure, which DFT may not use (4 atoms): 14 s on 4 vCPUs (AMD EPYC).", "The learned potential PET-OMat, screening and relaxations of candidate slabs, 3 runs (at most 112 atoms): from 29 s (1 face) to 80 s (12 faces) on 16 vCPUs (AMD EPYC), summing to 2.6 min.", "r²SCAN relaxation in a fixed cell, 4 runs (cell with vacuum): from 40 s to 73 s (both of those: 20 atoms, 50 k-points, 5 steps) on 16 vCPUs (AMD EPYC), summing to 3.8 min.", "r²SCAN single point, 4 runs (cell with vacuum): from 47 s (24 atoms, 84 k-points) to 84 s (20 atoms, 112 k-points) on 16 vCPUs (AMD EPYC), summing to 4.2 min.", "r²SCAN single point, 3 runs (4 atoms): from 82 s (2,100 k-points) to 88 s (2,352 k-points) on 4 vCPUs (AMD EPYC), summing to 4.2 min.", "Together these used 3.1 vCPU-hours.", "These runs were for 4 cuts of its faces together."]}}